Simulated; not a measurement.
{"formula": "Mg2SnO4", "space_group": "Pbam", "property": "lattice thermal conductivity", "of": {"temperature_K": 300}, "method": {"name": "the phonons' Boltzmann equation with three-phonon, four-phonon and isotope scattering, and wave-like tunnelling between branches, on forces from r²SCAN", "program": "The DFT code, phono3py 4.13 and FourPhonon 1.3, with our own scripts for the force constants", "known_error": "In our test of r²SCAN near 300 K on 44 crystals that are bonded in three dimensions, it lay typically 13% above single crystals' measured values and 50% above polycrystals', and one in ten was off by a factor of 2."}, "notes": ["The conductivity is a mean over directions, for the perfect lattice as it is at 0 K, whether or not that survives to this temperature.", "The force constants were fitted to the forces in 100 randomly displaced supercells, with Born charges found by perturbation theory with r²SCAN.", "The strongest bonds set the cubic forces' share, which says little of a loosely held atom.", "The carriers' medians are weighted by the heat that each mode carries, and that of the free path needn't be the product of the other two. These medians follow whichever modes still carry the heat, so more scattering can raise them.", "Branches are counted from the lowest at each wavevector.", "The phonons' mesh has 585 wavevectors, and a listed mode's share of the heat is that of all its equivalent wavevectors together. The modes nearest Γ also stand for the longer waves that the mesh misses, so their shares, and those of the lowest frequencies, depend on the mesh.", "Tunnelling between branches is in the conductivity, and is left out of the shares of the heat and of the medians.", "The crystal is taken as perfectly ordered, and any mixing of its elements on one kind of site, as in a solid solution, would usually lower the conductivity, and greatly if their masses differ widely.", "An element's sites are numbered in the order in which the structure lists them.", "Wavevectors q are in the reciprocal axes of the conventional cell.", "The values leave out spin–orbit coupling.", "The remaining notes are on the crystal's structure and ground state.", "The gap in r²SCAN is typically 20 to 30% too narrow, by our tests."], "caution": "The crystal's structure or ground state is in some doubt; see the notes after the results.", "values": {"conductivity_W_per_m_K": 10, "conductivity_by_axis_W_per_m_K": {"a": 9.1, "b": 9.1, "c": 13}, "isotopically_pure_conductivity_W_per_m_K": 11, "conductivity_in_100_nm_grains_W_per_m_K": 7.2, "conductivity_by_axis_within_one_100_nm_grain_W_per_m_K": {"a": 5.7, "b": 5.1, "c": 11}, "frequency_below_which_heat_is_carried_in_100_nm_grains_cm-1": {"50%": 136, "90%": 340}, "percent_of_heat_by_the_lowest_three_branches_in_100_nm_grains": 45, "lattice_thermal_diffusivity_mm2_per_s": 3.7, "isochoric_heat_capacity_MJ_per_m3_K": 2.8, "heat_carriers": {"median_free_path_nm": 25, "median_speed_km_per_s": 4.1, "median_lifetime_ps": 6.2, "percent_of_heat_capacity_that_carries_half_the_heat": 1.2}, "frequency_below_which_heat_is_carried_cm-1": {"50%": 93, "90%": 285}, "percent_of_heat_by_frequency_cm-1": {"0 to 50": 20, "50 to 100": 32, "100 to 150": 16, "150 to 200": 12, "200 to 250": 6, "250 to 300": 4, "300 to 350": 3, "350 to 400": 2, "over 400": 5}, "percent_of_heat_by_branch": {"1": 14, "2": 24, "3": 22, "4": 6, "5": 7, "6": 3, "7 to 42": 24}, "modes_that_carry_the_most_heat": [{"branch": 3, "at": "q = (0, 1/5, 0)", "equivalent_wavevectors": 2, "frequency_cm-1": 50, "speed_km_per_s": 7.2, "lifetime_ps": 79, "percent_of_heat": 6.2}, {"branch": 2, "at": "q = (1/9, 1/5, 0)", "equivalent_wavevectors": 4, "frequency_cm-1": 45, "speed_km_per_s": 4.3, "lifetime_ps": 84, "percent_of_heat": 4.4}, {"branch": 3, "at": "q = (1/9, 0, 0)", "equivalent_wavevectors": 2, "frequency_cm-1": 55, "speed_km_per_s": 7.3, "lifetime_ps": 38, "percent_of_heat": 3.3}, {"branch": 2, "at": "q = (1/9, 0, 1/13)", "equivalent_wavevectors": 4, "frequency_cm-1": 55, "speed_km_per_s": 5.2, "lifetime_ps": 33, "percent_of_heat": 2.8}, {"branch": 3, "at": "q = (1/9, 1/5, 0)", "equivalent_wavevectors": 4, "frequency_cm-1": 74, "speed_km_per_s": 7.1, "lifetime_ps": 15, "percent_of_heat": 2.1}, {"branch": 2, "at": "q = (1/9, 1/5, 1/13)", "equivalent_wavevectors": 8, "frequency_cm-1": 64, "speed_km_per_s": 4.8, "lifetime_ps": 17, "percent_of_heat": 2.1}, {"branch": 2, "at": "q = (0, 1/5, 0)", "equivalent_wavevectors": 2, "frequency_cm-1": 31, "speed_km_per_s": 4.6, "lifetime_ps": 49, "percent_of_heat": 1.5}, {"branch": 2, "at": "q = (1/9, 0, 0)", "equivalent_wavevectors": 2, "frequency_cm-1": 33, "speed_km_per_s": 4.5, "lifetime_ps": 40, "percent_of_heat": 1.3}], "heat_capacity_weighted_anharmonic_linewidth_percent_of_frequency": 2.0, "cubic_forces_at_classical_thermal_displacements_percent_of_harmonic": 15, "four_phonon_percent_of_heat_carrying_phonons_scattering": 7, "tunnelling_percent_of_conductivity": 4}, "structure": {"cell": {"a": 5.149, "b": 9.828, "c": 3.069}, "sites": [["Mg", "4g", 0.0191, 0.288, 0], ["Sn", "2b", 0, 0, 0.5], ["O", "4g", 0.2903, 0.5886, 0], ["O", "4h", 0.2196, 0.8243, 0.5]], "relaxed_in": "r²SCAN", "starting_structure": "a calculated one from the Materials Project"}, "ground_state": {"method": "r²SCAN", "program": "dft", "energy_above_hull_meV_per_atom": 43, "magnetic_order": "none"}, "notes_on_the_results": {"notes": ["The conductivity would be 8% higher without four-phonon scattering, and 2% lower in the relaxation-time approximation.", "Our own correction for the longest sound waves, which phono3py's mesh samples poorly, gives 13% of the conductivity.", "The grains' walls are taken to scatter every phonon. The conductivity in grains includes 0.45 W/(m K) of tunnelling, which was calculated again with the walls' scattering added to the modes' widths. The values by axis within one grain include tunnelling.", "Tunnelling isn't calculated again for the mean values without four-phonon scattering and with one isotope of each element, but is held at 0.45 W/(m K).", "By the fitted force constants, the lowest optical mode at Γ is 111 cm⁻¹, moving the atoms mostly along c, with 46% of its kinetic energy on Sn, 34% on Mg and 20% on O (12% on O2); and the lowest mode of the waves that double the cell, at q = (0, 1/2, 0), is 74 cm⁻¹, moving the atoms mostly along c, with 55% of its kinetic energy on Sn, 24% on O (12% on O1 and 12% on O2) and 21% on Mg. A mode can be low because its atoms are heavy, so these shares needn't show which atom is held most loosely.", "A separate calculation of its harmonic spectrum, by frozen waves, found no imaginary mode at its own wavevectors.", "The remaining notes are on the crystal's structure and ground state.", "The crystal's relaxation moved far from the starting structure.", "The crystal lies 43 meV per atom above another structure of this formula, one from Alexandria in space group P4_122."]}, "run_times": {"this_property": ["Drawing of randomly displaced supercells: 2 s on 4 vCPUs (Intel Xeon).", "r²SCAN single point, 66 runs: from 6 s (56 atoms, 2×2×2 k-mesh) to 15 s (70 atoms, 12 k-points) on 16 vCPUs (AMD EPYC), summing to 10 min.", "r²SCAN single point, 38 runs: from 12 s (42 atoms, 8 k-points) to 19 s (70 atoms, 4 k-points) on 4 vCPUs (AMD EPYC), summing to 9.8 min.", "r²SCAN DFPT permittivity and Born charges with their ground state (14 atoms, 64 k-points, further k-points of its own for the field's response): 10 s on 16 vCPUs (AMD EPYC).", "phono3py and FourPhonon, phonon Boltzmann transport with three-phonon scattering and randomly sampled four-phonon processes, after a fit of force constants to given forces (14 atoms, 585 three-phonon q-points): 3.5 min on 16 vCPUs (AMD EPYC).", "Together these used 4.4 vCPU-hours."]}}